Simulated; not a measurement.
{"formula": "UCoP2", "space_group": "P4/nmm", "property": "optical response and colour of a metal", "method": {"name": "r²SCAN", "program": "dft", "known_error": "In our tests on 21 metals, its reflectance near 633 nm missed the measured one by 4 percentage points in the median, but by 19 to 28 in copper, TiN and AuAl₂, and in an earlier test by 38 in VN."}, "notes": ["The spectrum is that of independent particles, without local fields or spin–orbit coupling. The free electrons' damping isn't calculated, but taken as 0.1 eV. The transitions between bands are smeared by 0.1 eV, and their lifetimes, which would smooth peaks and dips, are left out.", "A reflectance is a flat surface's at normal incidence, and the colour is that of its mirror reflection in daylight. They and ε are means over polarisations. The film is free-standing and has that mean ε, and the sunlight is AM1.5G. The sphere is far smaller than the wavelength, and a value for a range is a mean over photon energy.", "These are the figures of the magnetic order that is given, and can change much with that order. The plasma energy and colour can be far off if the moments are false. Correlation, which makes the electrons of a narrow f band heavier, is left out, so the real plasma energies are probably lower. r²SCAN misplaces the f levels of uranium, so the transitions from or to them are unreliable.", "The lowest plasmon is taken as the first energy at which ε₁ rises through zero with an ε₂ under 2, or under 5 if that zero is sharp. The strongest peak of energy loss can lie far higher. Over 8 eV ε₁ often grazes zero, so the plasmon can be many eV wide, and another zero could have counted. Its energy hasn't been tested against measurement.", "The remaining notes are on the crystal's structure and ground state.", "r²SCAN puts the magnetic metals Cr, Fe and Co too low in energy beside many of their compounds, so one that has been made can seem unstable, most of all where that element is among its competing phases.", "A partly filled 5f shell has several states in r²SCAN, and a calculation can end in one that is up to 0.1 eV per atom above the lowest, with another gap and another ranking of the magnetic orders. In our tests, r²SCAN's volumes for metals with moments on uranium ran from 4% too small to 7% too large.", "DFT can miss strong correlation in the 5f bands of uranium, so the real states at the Fermi level may be quite different.", "r²SCAN can give a metal moments that are too large, or that the real one lacks, and can choose the wrong order."], "caution": "The crystal's structure or ground state is in some doubt; see the notes after the results.", "structure": {"origin_choice": 2, "cell": {"a": 3.642, "c": 9.704}, "sites": [["U", "2c", 0.25, 0.25, 0.2667], ["Co", "2a", 0.75, 0.25, 0], ["P", "2b", 0.75, 0.25, 0.5], ["P", "2c", 0.25, 0.25, 0.8696]], "relaxed_in": "r²SCAN", "starting_structure": "a calculated one from the Materials Project"}, "values": {"unscreened_plasma_energy_of_free_electrons_eV": 3.27, "least_unscreened_plasma_energy_over_polarisations_eV": 1.3, "polarisation_of_plasmon_and_onset": "across c", "lowest_plasmon_eV": 18.19, "interband_onset_eV": null, "reflectance_percent": {"450 nm": 47, "550 nm": 51, "633 nm": 51, "650 nm": 51}, "permittivity_at_633_nm": {"ε1": 3.5, "ε2": 20}, "interband_ε2": {"0.5 eV": 47, "0.75 eV": 48, "1 eV": 31, "1.25 eV": 25, "1.5 eV": 24, "2 eV": 19, "3 eV": 15, "5 eV": 9.4}, "colour_CIELAB": {"L*": 76, "a*": 0, "b*": 3, "C*": 3}, "sunlight_absorbed_by_an_opaque_piece_percent": 46, "daylight_through_a_10_nm_film_percent": 24, "width_of_hyperbolic_range_eV": 0.0, "absorption_of_a_small_sphere_in_water_um2_per_um3": {"400 to 700 nm": 14, "700 to 1350 nm": 5.1}, "mean_interband_ε2_from_800_to_2500_nm": 34}, "ground_state": {"method": "r²SCAN", "program": "dft", "energy_above_hull_meV_per_atom": 75, "magnetic_order": "ferromagnetic"}, "notes_on_the_results": {"notes": ["The free electrons' plasma energy is 3.27 eV (3.9 across c and 1.3 along c). The plasmon is given for light polarised across c, where the crystal conducts best. That polarisation's ε₁ first rises through zero at 1.49 eV, but with an ε₂ of 25 that is too damped to count as a plasmon. The lowest zero that is sharp, or has little loss, is the plasmon at 18.19 eV.", "For light polarised across c, the ε₂ of the transitions between bands is already over 1 at 0.3 eV, the lowest energy that is looked at, so no onset is given. A clear window, in which it stays under 1 just above the plasmon, is looked for only where the plasmon lies under 5 eV.", "At 633 nm, depending on the polarisation, it reflects 52% across c and 48% along c, a contrast of 4 points.", "The absorption of a small sphere of it in water has no strong, clear peak between 0.5 and 5 eV, but rises to 51 μm² per μm³ by 5 eV. The sphere's plasmon needs ε₁ near −3.5 and a small ε₂.", "From 3.03 eV to 7.11 eV, ε₁ is negative for one polarisation and positive for another, and that is the widest of several such stretches. But to count as hyperbolic it has to be larger in size than ε₂ in both, and no such range is 0.05 eV wide. Within that stretch it comes nearest at 4.44 eV, where ε is −1.8 + 10i across c and 7.1 + 11i along c.", "The remaining notes are on the crystal's structure and ground state.", "Another structure of this formula, one built by analogy with a form of UNiP₂, in space group Pmm2, lies 20 meV per atom below the crystal.", "The ground state's moments on uranium are the spins alone, without the orbital moments that spin–orbit coupling brings. The real moments on uranium, and their order, may be quite different, and in many such metals they vanish."]}, "run_times": {"this_property": ["r²SCAN single point with independent-particle optics (8 atoms, 784 k-points, 74 empty bands, spin-polarised): 70 min on 4 vCPUs (AMD EPYC)."]}}